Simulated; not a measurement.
{"formula": "Ni2AuZn4", "space_group": "I4/mmm", "property": "electric field gradients and quadrupole couplings", "method": {"name": "r²SCAN", "program": "our DFT code", "known_error": "These runs use's own PAW data, which differ from the ground state's."}, "notes": ["The gradients are for atoms at rest. Vzz is the tensor's principal value of largest size. A coupling is the size of eQVzz/h, for the isotope's tabulated quadrupole moment Q (Stone, IAEA, INDC(NDS)-0833, 2021).", "Spin–orbit coupling is left out, which can move the gradients at and beside Au. In our tests it moved some heavy elements' by next to nothing, and Bi's in Bi₂Se₃ by over half."], "caution": "Some of these results are doubtful; see the notes after them.", "structure": {"cell": {"a": 6.046, "c": 5.474}, "sites": [["Ni", "4c", 0, 0.5, 0], ["Au", "2a", 0, 0, 0], ["Zn", "8f", 0.25, 0.25, 0.25]], "relaxed_in": "r²SCAN", "starting_structure": "a calculated one from the Alexandria database"}, "values": {"sites": {"Ni": {"Vzz_1e21_V_per_m2": -2.33, "asymmetry": 0.23, "isotope": "61Ni", "quadrupole_coupling_size_MHz": 9.12, "highest_NQR_line_MHz": 4.6}, "Au": {"Vzz_1e21_V_per_m2": 19.6, "asymmetry": 0.0, "Vzz_axis": "along c", "isotope": "197Au", "quadrupole_coupling_size_MHz": 259, "highest_NQR_line_MHz": 129}, "Zn": {"Vzz_1e21_V_per_m2": 6.6, "asymmetry": 0.17, "isotope": "67Zn", "quadrupole_coupling_size_MHz": 19.5, "highest_NQR_line_MHz": 5.81}}}, "ground_state": {"method": "r²SCAN", "program": "our DFT code", "energy_above_hull_meV_per_atom": 107, "magnetic_order": "none"}, "notes_on_the_results": {"notes": ["By Löwdin's projections in our DFT code, Au's d orbitals hold 9.77 electrons, and dxy + dx²−y² − (dxz + dyz)/2 − dz² is −0.02, with z along the axis of Vzz. These counts move charge from anions to cations, so they compare only between sites with like neighbours, and to about 0.03 electron. A positive imbalance makes Vzz more positive, but uneven p orbitals, which aren't counted, often outweigh it.", "The gradient at Au is less sure than the known error says. Those of linear gold(I) were 11 to 38% too small, and those of square-planar gold(III) up to 1.9 mm/s off, most of all where the measured one is near zero.", "The gradient at Ni is less sure than the known error says. In our repeats of gradients over 0.3 × 10²¹ V/m² that passed our other checks, our DFT code's and VASP's sizes differed by over a quarter at 17 of 48 sites of Ni, against 4% of the sites of most other elements.", "At Ni and Zn, a coarser mesh of k-points may change the gradient by up to a quarter, or by 0.04 × 10²¹ V/m² where it is small."]}, "run_times": {"this_property": ["Our DFT code, r²SCAN single point with electric field gradients (7 atoms, 16×16×16 k-mesh): 56 s on 4 vCPUs (Intel Xeon).", "Our DFT code, r²SCAN single point with electric field gradients on a coarser k-mesh as a check (7 atoms, 1,944 k-points): 14 s on 4 vCPUs (Intel Xeon).", "Our DFT code, r²SCAN single point (7 atoms, 864 k-points): 27 s on 4 vCPUs (Intel Xeon).", "Together these used 6.5 vCPU-minutes."]}}